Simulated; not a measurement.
{"formula": "C16H11N3", "space_group": "P-1", "property": "effective masses", "method": {"name": "r²SCAN+rVV10 without spin–orbit coupling or phonons, as the bare bands' conductivity masses, averaged over each edge's carriers at 300 K", "program": "The DFT code and BoltzTraP2 26.3.1"}, "notes": ["A carrier's mass is the harmonic mean over directions.", "The distance to the next band is the least at one k-point, among the states within 0.1 eV of the edge.", "Coordinates of k are in the reciprocal axes of the conventional cell."], "caution": "The crystal's structure or ground state is in some doubt; see the notes after the results.", "structure": {"cell": {"a": 8.393, "b": 8.901, "c": 8.845, "alpha": 62.94, "beta": 76.4, "gamma": 76.71}, "sites": [["C", "2i", 0.0095, 0.2608, 0.0216], ["C", "2i", 0.0217, 0.801, 0.257], ["C", "2i", 0.0253, 0.297, 0.1574], ["C", "2i", 0.0444, 0.8347, 0.3924], ["C", "2i", 0.122, 0.2534, 0.7443], ["C", "2i", 0.1333, 0.7933, 0.9784], ["C", "2i", 0.1424, 0.2852, 0.8796], ["C", "2i", 0.1529, 0.8237, 0.1137], ["C", "2i", 0.1647, 0.352, 0.1559], ["C", "2i", 0.1881, 0.8865, 0.3867], ["C", "2i", 0.2869, 0.3399, 0.8842], ["C", "2i", 0.2973, 0.3715, 0.0188], ["C", "2i", 0.3001, 0.8765, 0.114], ["C", "2i", 0.3146, 0.4212, 0.4891], ["C", "2i", 0.3179, 0.9068, 0.2467], ["C", "2i", 0.4449, 0.2194, 0.4297], ["H", "2i", 0.0544, 0.1779, 0.501], ["H", "2i", 0.0787, 0.7157, 0.7402], ["H", "2i", 0.1738, 0.3851, 0.2571], ["H", "2i", 0.2029, 0.9145, 0.4894], ["H", "2i", 0.2324, 0.8121, 0.8702], ["H", "2i", 0.2677, 0.5432, 0.4931], ["H", "2i", 0.3894, 0.3596, 0.7801], ["H", "2i", 0.3985, 0.8917, 0.0059], ["H", "2i", 0.408, 0.4147, 0.019], ["H", "2i", 0.4306, 0.947, 0.2462], ["H", "2i", 0.4673, 0.8531, 0.6319], ["N", "2i", 0.2523, 0.2769, 0.6028], ["N", "2i", 0.3364, 0.1445, 0.5654], ["N", "2i", 0.4368, 0.3893, 0.3778]], "relaxed_in": "r²SCAN+rVV10", "starting_structure": "a measured one from the Crystallography Open Database"}, "values": {"electron_mass_mₑ": 6.7, "electron_masses_by_direction_mₑ": {"at 10° from [011]": 3.3, "at 13° from [01−1]": 12, "at 8° from the normal to the bc plane": 18}, "electron_density_of_states_mass_mₑ": 6.9, "effective_density_of_conduction_states_at_300_K_per_cm3": 4.6e+20, "conduction_bottom_at": "zone-boundary point k = (0.5, 0, 0.5)", "distance_to_the_next_conduction_band_eV": 0.18, "hole_mass_mₑ": 4.4, "hole_masses_by_direction_mₑ": {"at 19° from a": 2.3, "at 19° from [1−10]": 5.2, "at 11° from the normal to the ab plane": 21}, "hole_density_of_states_mass_mₑ": 5.1, "effective_density_of_valence_states_at_300_K_per_cm3": 2.9e+20, "valence_top_at": "zone-boundary point k = (0.5, 0, 0)", "distance_to_the_next_valence_band_eV": 0.21}, "ground_state": {"method": "r²SCAN+rVV10", "program": "dft", "energy_above_hull_meV_per_atom": 217, "magnetic_order": "none"}, "notes_on_the_results": {"notes": ["The remaining notes are on the crystal's structure and ground state.", "In our tests on crystals of molecules, so narrow a gap in r²SCAN+rVV10 was typically 25 to 40% narrower than HSE06's, which may itself be too narrow."], "on_the_method": {"known_error": "We have no test on crystals of molecules or on bands as narrow as its electrons' and holes', whose masses depend strongly on the functional, and whose real carriers often hop as small polarons."}}, "run_times": {"this_property": ["r²SCAN+rVV10 single point with band energies, 4 runs (60 atoms, 3×3×3 k-mesh): from 16 s (bands at 62 k-points) to 69 s (bands at 303 k-points) on 16 vCPUs, summing to 2.7 min.", "BoltzTraP2, band interpolation and Boltzmann transport (60 atoms, 4 bands, 329 irreducible k-points): 2 s on 4 vCPUs (AMD EPYC).", "Together these used 43 vCPU-minutes."]}}